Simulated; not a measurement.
{"formula": "RbNaAgSb", "space_group": "P2_1/m", "property": "relaxed structure and formation energy", "method": {"name": "r²SCAN+rVV10", "program": "dft"}, "notes": ["DFT took every step of the relaxation. No distortion of lower symmetry was looked for, except any that an order of spins or orbitals brings, so the crystal may be unstable against one.", "The values with spin–orbit coupling rest on a further run, with no atom moved. All the others leave it out.", "The hull is built from a list of measured and predicted phases of these elements, in the same method. Most of those were relaxed by a learned potential and then loosely by DFT, which in a few left the potential's cell as it was.", "In our tests the cohesive energies of 22 transition metals missed by 0.4 eV per atom on average, and a compound carries its elements' errors in proportion.", "The formation energy is relative to bcc Rb, bcc Na, fcc Ag and rhombohedral Sb.", "Our list of phases has no other structure of this formula, so none was compared.", "Without spin–orbit coupling, a narrow gap in r²SCAN+rVV10 of a compound of Sb, Te, Hg or Tl can be too wide as well as too narrow."], "structure": {"cell": {"a": 5.871, "b": 5.812, "c": 7.546, "beta": 105.87}, "sites": [["Rb", "2e", 0.4198, 0.25, 0.8144], ["Na", "2e", 0.7923, 0.25, 0.5055], ["Ag", "2a", 0, 0, 0], ["Sb", "2e", 0.2121, 0.25, 0.3005]], "relaxed_in": "r²SCAN+rVV10", "before_relaxation": {"source": "a calculated one from the Open Quantum Materials Database", "space_group": "P2_1/m", "cell": {"a": 6.172, "b": 5.978, "c": 7.215, "beta": 104.06}, "sites": [["Rb", "2e", 0.4351, 0.25, 0.8172], ["Na", "2e", 0.8213, 0.25, 0.5113], ["Ag", "2a", 0, 0, 0], ["Sb", "2e", 0.2319, 0.25, 0.2976]]}}, "values": {"formation_energy_eV_per_atom": -0.441, "energy_above_hull_meV_per_atom": 7, "cohesive_energy_eV_per_atom": 2.42, "band_gap_eV": 0.87, "gap_is_direct": false, "least_direct_gap_eV": 1.25, "density_g_per_cm3": 4.53, "volume_Å3_per_atom": 30.96, "magnetic_order": "none", "formation_energy_with_spin_orbit_eV_per_atom": -0.44, "band_gap_with_spin_orbit_eV": 0.8, "least_direct_gap_with_spin_orbit_eV": 1.15, "dimensions_of_bonding": 3, "is_polar": false, "nearest_neighbours_Å": {"Ag–Sb": 2.69, "Na–Sb": 3.25, "Rb–Ag": 3.47}, "neighbours": {"Rb": "4 Ag (2 at 3.47 and 2 at 3.61 Å), 4 Na (1 at 3.61, 2 at 3.77 and 1 at 3.78 Å), 3 Sb (1 at 3.73 and 2 at 3.86 Å) and 2 Rb at 3.97 Å [1 more Sb at 4.17 Å]", "Na": "4 Sb (1 at 3.25, 2 at 3.26 and 1 at 3.33 Å), 4 Rb (1 at 3.61, 2 at 3.77 and 1 at 3.78 Å) and 2 Na at 3.81 Å", "Ag": "2 Sb at 2.69 Å, 2 Ag at 2.91 Å and 4 Rb (2 at 3.47 and 2 at 3.61 Å)", "Sb": "2 Ag at 2.69 Å (65° apart), 4 Na (1 at 3.25, 2 at 3.26 and 1 at 3.33 Å) and 3 Rb (1 at 3.73 and 2 at 3.86 Å) [1 more Rb at 4.17 Å]"}, "shortest_distances_of_other_pairs_Å": {"Na–Ag": 3.88}, "lowest_mixture_of_other_formulas": [{"formula": "Rb3Ag3Sb2", "space_group": "R-3m", "share_of_atoms": 0.667, "formation_energy_eV_per_atom": -0.391, "structure_is_by_analogy": true}, {"formula": "Na3Sb", "space_group": "P6_3/mmc", "share_of_atoms": 0.333, "formation_energy_eV_per_atom": -0.56, "structure_is_from": "the Materials Project"}], "energy_above_that_mixture_meV_per_atom": 7}, "notes_on_the_results": {"notes": ["No moments survive from a start with parallel spins.", "The band gap is indirect, from the zone-boundary point k = (0, 0, 0.5) to Γ. The least direct gap lies at a point near k = (0.02, 0, −0.29). Here k is in the reciprocal axes of the conventional cell."], "on_the_method": {"known_error": "On compounds with a large volume per atom in our tests, it missed measured formation enthalpies by 0.06 eV per atom and volumes by 1.7% on average. Its competing phases and elements may have used any of our builds. Put on one zero, their energies agreed within 0.13 meV per atom in nine of ten, but about one magnetic run in fifty ended in another state."}}, "run_times": {"relaxation_and_ground_state": ["The learned potential PET-MAD, first guess at the structure, which DFT may not use (8 atoms): 20 s on 4 vCPUs (Intel Xeon).", "r²SCAN+rVV10 single point, 5 runs (8 atoms): from 5 s (54 k-points) to 28 s (160 k-points) on 4 vCPUs, summing to 77 s.", "r²SCAN+rVV10 relaxation, 4 runs (8 atoms): from 6 s (36 k-points, 2 steps) to 32 s (36 k-points, 6 steps) on 4 vCPUs, summing to 90 s.", "r²SCAN+rVV10 single point with band energies (8 atoms, 90 k-points, bands at 164 k-points): 7 s on 16 vCPUs (AMD EPYC).", "r²SCAN+rVV10 single point with band energies, 2 runs (8 atoms, 90 k-points): 7 s (bands at 10 k-points) and 11 s (bands at 44 k-points) on 4 vCPUs (AMD EPYC).", "r²SCAN+rVV10+SOC single point with band energies (8 atoms, 54 k-points, bands at 14 k-points): 14 s on 16 vCPUs (Intel Xeon).", "Together these used 19 vCPU-minutes."]}}